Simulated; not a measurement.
{"formula": "NiCuZn", "space_group": "C2/c", "property": "electric field gradients and quadrupole couplings", "method": {"name": "r²SCAN", "program": "our DFT code", "known_error": "In our tests on 74 crystals, 83 quadrupole couplings of various elements lay typically 10% from the measured ones, and within 25% four times in five, though small ones can be far off."}, "notes": ["The gradients are for atoms at rest. Vzz is the tensor's principal value of largest size. A coupling is the size of eQVzz/h, for the isotope's tabulated quadrupole moment Q (Stone, IAEA, INDC(NDS)-0833, 2021).", "The gradient at Ni is less sure than the known error says. In our repeats of gradients over 0.3 × 10²¹ V/m² that passed our other checks, our DFT code's and VASP's sizes differed by over a quarter at 17 of 48 sites of Ni and 12 of 44 of Ir, against 4% of all others."], "caution": "Some of these results are doubtful; see the notes after them.", "structure": {"cell": {"a": 4.367, "b": 7.627, "c": 4.388, "beta": 108.01}, "sites": [["Ni", "4e", 0, 0.2473, 0.25], ["Cu", "4e", 0, 0.5805, 0.25], ["Zn", "4e", 0, 0.9082, 0.25]], "relaxed_in": "r²SCAN", "starting_structure": "a calculated one from the Alexandria database"}, "values": {"sites": {"Ni": {"Vzz_1e21_V_per_m2": -2.05, "asymmetry": 0.42, "isotope": "61Ni", "quadrupole_coupling_size_MHz": 8.02, "highest_NQR_line_MHz": 4.13}, "Cu": {"Vzz_1e21_V_per_m2": 1.65, "asymmetry": 0.41, "Vzz_axis": "at 90° to its shortest bond (to Zn)", "isotope": "63Cu", "quadrupole_coupling_size_MHz": 8.76, "highest_NQR_line_MHz": 4.5}, "Zn": {"Vzz_1e21_V_per_m2": 1.22, "asymmetry": 0.06, "isotope": "67Zn", "quadrupole_coupling_size_MHz": 3.61, "highest_NQR_line_MHz": 1.08}}}, "ground_state": {"method": "r²SCAN", "program": "our DFT code", "energy_above_hull_meV_per_atom": 54, "magnetic_order": "none"}, "notes_on_the_results": {"notes": ["By Löwdin's projections, Cu's d orbitals hold 9.80 electrons, and dxy + dx²−y² − (dxz + dyz)/2 − dz² is 0.00, with z along the axis of Vzz. These counts move charge from anions to cations, so they compare only between sites with like neighbours, and to about 0.03 electron. A positive imbalance makes Vzz more positive, but uneven p orbitals, which aren't counted, often outweigh it.", "At Ni and Zn, a coarser mesh of k-points may change the gradient by up to a quarter, or by 0.04 × 10²¹ V/m² where it is small."]}, "run_times": {"this_property": ["Our DFT code, r²SCAN single point with electric field gradients, 2 runs (6 atoms): 20 s (3,150 k-points) and 37 s (6,144 k-points) on 16 vCPUs.", "Our DFT code, r²SCAN single point (6 atoms, 11×11×11 k-mesh): 67 s on 4 vCPUs (Intel Xeon).", "Together these used 20 vCPU-minutes."]}}